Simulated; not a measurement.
{"property": "charge levels of a point defect", "host": "monoclinic HfO₂", "formula": "HfO2", "space_group": "P2_1/c", "defect": "an interstitial N", "symbol": "N_i", "method": "The defects' values and the gaps are calculated by DFT, and not measured. The main ones are the hybrid HSE06's, with PBE0's and r²SCAN's beside them where those were obtained. The program is the DFT code, a plane-wave PAW code, at 420 eV, with one mean-value k-point in each supercell. In every functional the cell is held at r²SCAN's lattice, and the host's sites and the distances between them are r²SCAN's. At each charge r²SCAN relaxed many starts in the small cell (sites, bonds made or broken, spins and random moves), and the best of those in the main cell. HSE06 then relaxed the best few at the charges that might be stable, with further starts where a carrier might settle on one atom. PBE0, whose gap is wider, relaxed HSE06's lowest states again. Charged cells have Kumagai and Oba's correction (Phys. Rev. B 89, 195205), by our own code, with the static permittivity. Band edges are the perfect crystal's in the same functional, a hybrid's from a coarse mesh plus r²SCAN's change to a fine one, and they aren't shifted to the measured gap. As a check of the size, r²SCAN's lowest structures were relaxed again in the large cell. There is no spin–orbit coupling, dispersion term or vibrational energy. Each run's spin is collinear and fixed. Open shells with no net spin were tried only on dangling bonds in a covalent crystal, or where some moments had turned over by themselves. Holes on separate anions were mostly tried only with parallel spins, so their net spin is undecided.", "known_error": "Against 60 measured levels of pairs, most of them in Si and none a deep one in an oxide, this method's HSE06 missed by 0.09 eV on average and by at most 0.42, so close levels or spins may be in the wrong order, and 14 of the 60 came out metastable or at or beyond a band's edge. Against 18 measured binding energies HSE06 missed by 0.21 eV on average and by at most 0.74, nearly always binding too strongly. Other functionals' values weren't checked against measurements. Levels in wide-gap oxides and nitrides are probably less sure, since they move with the share of exact exchange. The large cell moved about 95% of r²SCAN's levels and bindings by 0.09 eV or less, though it tends to move a layered host's further. Searching 61 defects again, with three times the random moves, found a lower state in HSE06 for 5 of them, by 0.2 to 0.5 eV, and at 7 of 183 stable charges.", "definitions": "Each charge has the lowest sites, shape and spin that were found for it, so a level may join states on unlike sites. Levels are thermodynamic. Stable charges, structures and unlabelled values are HSE06's. A level at or just beyond an edge is of a localised state, and may lie inside the real gap, above all where HSE06's is too narrow. Another functional's values are for the same charges, from its own valence band, and may lie outside its own gap. They're left out where no such state was obtained in it, or its lowest isn't counted. A state isn't counted if a carrier has over 30% of its weight spread on the far half of the atoms, so shallow, hydrogen-like levels are missing, and such a donor or acceptor shows as charged across the gap. Nor is one in which the host breaks down at an extreme charge, by joining its anions with more holes than the parts bring or by further atoms leaving their sites, though most that have a milder charge's shape do count, as do most pairs with v_O at +2. Such states weren't searched in full. A state's energy is its cell's less the perfect cell's, with its electrons exchanged at the valence band's top and no reservoir for its atoms. Its nearest atoms are in Å from its middle. An atom's moment is the spin in its share of the cell, which can be a neighbour's dangling bond's. A small v is a vacancy.", "notes_with_values_in_HSE06_unless_they_name_another_method": ["Some of these results are doubtful; see the notes after them."], "band_gap_eV": {"HSE06": 5.69, "PBE0": 6.45, "r2SCAN": 4.59}, "stable_charges_in_HSE06": [3, 2, 1, 0, -1, -3], "charge_transition_levels": [{"transition": "(+3/+2)", "above_valence_band_eV": {"HSE06": 0.93, "PBE0": 1.31, "r2SCAN": 0.24, "r2SCAN_in_the_large_cell": 0.25}, "below_conduction_band_in_HSE06_eV": 4.75}, {"transition": "(+2/+1)", "above_valence_band_eV": {"HSE06": 2.0, "PBE0": 2.38, "r2SCAN": 1.19, "r2SCAN_in_the_large_cell": 1.19}, "below_conduction_band_in_HSE06_eV": 3.69}, {"transition": "(+1/0)", "above_valence_band_eV": {"HSE06": 2.51, "PBE0": 2.89, "r2SCAN": 1.64, "r2SCAN_in_the_large_cell": 1.66}, "below_conduction_band_in_HSE06_eV": 3.18}, {"transition": "(0/-1)", "above_valence_band_eV": {"HSE06": 2.57, "PBE0": 2.96, "r2SCAN": 1.85, "r2SCAN_in_the_large_cell": 1.84}, "below_conduction_band_in_HSE06_eV": 3.12}, {"transition": "(-1/-3)", "above_valence_band_eV": {"HSE06": 3.76, "PBE0": 4.15, "r2SCAN": 2.92, "r2SCAN_in_the_large_cell": 2.92}, "below_conduction_band_in_HSE06_eV": 1.93}], "levels_of_metastable_charges_between": [{"transition": "(-1/-2)", "above_valence_band_eV": {"HSE06": 4.48, "r2SCAN": 3.51}, "below_conduction_band_in_HSE06_eV": 1.21}, {"transition": "(-2/-3)", "above_valence_band_eV": {"HSE06": 3.04, "r2SCAN": 2.33}, "below_conduction_band_in_HSE06_eV": 2.65}], "states": [{"method": "HSE06", "charge": 3, "stable_for_fermi_levels_eV": [0.0, 0.93], "net_spin_μB": 0, "structure": "One N lies between the sites, with 2 O at 1.24 to 1.26 Å and 2 Hf at 2.47 to 2.67 Å.", "energy_eV": {"HSE06": -384.359}, "of_which_Kumagai_Oba_correction_eV": 1.049, "nearest_atoms": ["N 0.00 0.00 0.00", "O 0.31 -0.87 -0.82", "O 0.64 1.06 -0.21", "O -2.02 1.13 0.65", "Hf -1.30 -0.40 2.07", "O -0.20 -2.03 1.43", "O 0.41 0.72 2.36", "Hf 2.42 0.01 -1.14", "O -1.48 1.15 -1.95", "O -2.45 -1.43 0.42", "Hf -0.99 -2.75 -0.45", "Hf -1.06 2.72 -0.57"], "next_state_found": {"method": "HSE06", "higher_by_eV": {"HSE06": 0.19}, "net_spin_μB": 0, "structure": "One N lies between the sites, with 3 O at 1.38 to 1.44 Å and 4 Hf at 2.67 to 2.87 Å. Of the host's other atoms, these have drawn apart: Hf–O from 2.25 to 3.15 Å."}}, {"method": "HSE06", "charge": 2, "stable_for_fermi_levels_eV": [0.93, 2.0], "net_spin_μB": 1, "structure": "One N lies between the sites, with 2 O at 1.34 to 1.35 Å and 4 Hf at 2.40 to 2.93 Å. Its largest moments, in μB, are 0.67 on N, 0.14 on O and 0.12 on O.", "energy_eV": {"HSE06": -383.425}, "of_which_Kumagai_Oba_correction_eV": 0.497, "nearest_atoms": ["N 0.00 0.00 0.00", "O 0.32 -0.86 -0.98", "O 0.63 1.17 -0.25", "Hf -1.25 -0.39 2.02", "O -2.03 1.14 0.66", "O -0.19 -2.06 1.42", "O 0.43 0.75 2.38", "Hf 2.35 0.00 -1.08", "O -1.50 1.16 -1.97", "O -2.43 -1.44 0.41", "Hf -0.94 -2.70 -0.48", "Hf -1.01 2.69 -0.57"]}, {"method": "HSE06", "charge": 1, "stable_for_fermi_levels_eV": [2.0, 2.51], "net_spin_μB": 0, "structure": "One N lies between the sites, with 2 O at 1.44 to 1.48 Å and 2 Hf at 2.15 to 2.45 Å.", "energy_eV": {"HSE06": -381.43}, "of_which_Kumagai_Oba_correction_eV": 0.156, "nearest_atoms": ["N 0.00 0.00 0.00", "O 0.24 1.34 -0.44", "O -0.19 -0.82 -1.21", "Hf 1.81 -0.04 -1.15", "O 0.00 0.84 2.29", "Hf -1.59 -0.36 1.83", "O -0.58 -2.06 1.26", "O -2.40 1.13 0.49", "O 2.37 -1.50 0.26", "O 2.70 1.08 0.47", "Hf 1.22 2.25 1.52"], "next_state_found": {"method": "HSE06", "higher_by_eV": {"HSE06": 0.11}, "net_spin_μB": 0, "structure": "One N lies between the sites, with 2 O at 1.44 to 1.48 Å and 3 Hf at 2.30 to 2.68 Å."}}, {"method": "HSE06", "charge": 0, "stable_for_fermi_levels_eV": [2.51, 2.57], "net_spin_μB": 1, "structure": "One N lies 0.86 Å from a 3-fold site of O, with 1 O at 1.38 Å and 3 Hf at 2.19 to 2.76 Å. Its largest moments, in μB, are 0.70 on N and 0.19 on O.", "energy_eV": {"HSE06": -378.918}, "of_which_Kumagai_Oba_correction_eV": 0, "nearest_atoms": ["N 0.00 0.00 0.00", "O -0.54 -0.83 0.96", "Hf -2.02 0.72 0.41", "Hf 0.97 -1.98 -0.09", "O 0.24 -1.42 -2.05", "O -0.96 2.40 -0.22", "O 1.97 -0.85 1.63", "O 1.52 1.80 1.43", "Hf 0.50 0.27 2.71", "O 2.54 -0.82 -1.01", "O 1.97 1.72 -1.19", "O -1.22 1.32 2.29", "O -2.63 -0.80 -0.97", "Hf 1.32 0.23 -2.60"], "next_state_found": {"method": "HSE06", "higher_by_eV": {"HSE06": 0.03}, "net_spin_μB": 1, "structure": "One N lies 0.50 Å from a 3-fold site of O, with 1 O at 1.35 Å and 3 Hf at 2.16 to 2.34 Å. Of the host's other atoms, these have drawn together: Hf–O from 3.75 to 2.88 Å. Of the host's other atoms, these have drawn apart: Hf–O from 2.14 to 2.79 Å. Its largest moments, in μB, are 0.55 on N and 0.33 on O."}}, {"method": "HSE06", "charge": -1, "stable_for_fermi_levels_eV": [2.57, 3.76], "net_spin_μB": 0, "structure": "One N lies 0.63 Å from a 3-fold site of O, with 1 O at 1.48 Å and 3 Hf at 2.08 to 2.14 Å.", "energy_eV": {"HSE06": -376.351}, "of_which_Kumagai_Oba_correction_eV": 0.02, "nearest_atoms": ["N 0.00 0.00 0.00", "O -0.76 1.03 0.74", "Hf -1.46 -1.06 1.04", "Hf 1.37 1.54 0.56", "Hf -1.02 1.08 -1.54", "O 0.22 -0.29 -2.48", "O 0.64 2.25 -1.29", "O 2.59 0.01 -0.66", "O 0.19 -2.28 1.41", "O -2.64 0.01 -0.63", "O 2.09 0.08 1.98"], "next_state_found": {"method": "HSE06", "higher_by_eV": {"HSE06": 0.04}, "net_spin_μB": 0, "structure": "One O lies between the sites, with 1 N at 1.44 Å, 4 Hf at 2.09 to 2.86 Å and 6 O at 2.33 to 2.66 Å. One N lies on a 3-fold site of O, with 1 O at 1.44 Å and 3 Hf at 2.11 to 2.19 Å. Those two atoms are 1.44 Å apart."}}, {"method": "HSE06", "charge": -2, "stable_for_fermi_levels_eV": null, "net_spin_μB": 1, "structure": "One O lies between the sites, with 3 Hf at 2.13 to 2.24 Å, 1 N at 2.16 Å and 5 O at 2.43 to 2.76 Å. One N lies 0.82 Å from a 3-fold site of O, with 4 Hf at 2.09 to 2.93 Å and 6 O at 2.16 to 2.70 Å. Those two atoms are 2.16 Å apart. Its largest moments, in μB, are 0.70 on N and 0.17 on O.", "energy_eV": {"HSE06": -371.871}, "of_which_Kumagai_Oba_correction_eV": 0.214}, {"method": "HSE06", "charge": -3, "stable_for_fermi_levels_eV": [3.76, 5.69], "net_spin_μB": 0, "structure": "One O lies between the sites, with 3 Hf at 2.06 to 2.23 Å, 4 O at 2.40 to 2.59 Å and 1 N at 2.46 Å. One N lies between the sites, with 4 Hf at 2.11 to 2.18 Å and 5 O at 2.44 to 2.71 Å. A 3-fold site of O is empty, 1.37 Å from the O and 1.13 Å from the N. Those two atoms are 2.46 Å apart.", "energy_eV": {"HSE06": -368.832}, "of_which_Kumagai_Oba_correction_eV": 0.515, "nearest_atoms": ["O -0.43 -0.60 1.04", "N 0.41 0.69 -0.88", "Hf 1.40 -0.95 0.15", "Hf -0.99 1.35 0.55", "Hf -0.72 -0.65 -2.11", "Hf 1.82 1.58 -2.29", "Hf -1.46 -0.70 3.01", "O -0.54 1.10 2.72", "O 0.59 0.32 -3.29", "O 0.89 -1.87 -1.67", "O 0.68 -2.84 0.79", "O -2.30 0.35 -1.09", "O 2.94 0.33 -1.04", "O -2.78 0.34 1.52", "O -2.29 -2.25 1.75", "O 0.56 2.64 0.97", "O 0.19 -1.83 3.44", "O 0.97 3.36 -1.73", "O -1.81 -2.28 -0.88", "O 2.35 0.37 1.56"], "next_state_found": {"method": "HSE06", "higher_by_eV": {"HSE06": 0.37}, "net_spin_μB": 0, "structure": "One N lies between the sites, with 3 Hf at 1.98 to 2.21 Å and 2 O at 2.46 to 2.47 Å. One O lies between the sites, with 4 Hf at 2.13 to 2.39 Å, 5 O at 2.34 to 2.73 Å and 1 N at 2.46 Å. A 3-fold site of O is empty, 1.34 Å from the N and 1.17 Å from the O. Those two atoms are 2.46 Å apart."}}], "search": {"charges_tried": [-5, -4, -3, -2, -1, 0, 1, 2, 3, 4, 5, 6, 7], "r2SCAN_relaxations_in_the_small_cell": 902, "r2SCAN_relaxations_in_the_main_cell": 75, "HSE06_relaxations": 39}, "host_crystal": {"lattice": "relaxed in r²SCAN", "primitive_cell_Å": ["5.1140 0.0000 -0.0063", "0.0000 5.1815 0.0000", "-0.8642 0.0000 5.2243"], "atoms_Å": ["Hf 0.8923 0.2168 1.5230", "Hf 3.3574 4.9648 3.6950", "Hf 3.7896 2.8075 1.0828", "Hf 0.4602 2.3740 4.1351", "O -0.1845 3.8465 2.7241", "O 4.4343 1.3350 2.4938", "O 4.0022 1.2557 5.1060", "O 0.2476 3.9258 0.1120", "O 1.6318 0.8613 3.4243", "O 2.6180 4.3202 1.7937", "O 2.1859 3.4521 4.4058", "O 2.0639 1.7294 0.8121"], "static_permittivity_in_r2SCAN_xx_yy_zz": [19.8, 18.3, 15.0], "supercells": {"small": {"atoms": 96, "nearest_image_Å": 10.6}, "main": {"atoms": 144, "nearest_image_Å": 12.4, "matrix": [[-1, 2, -1], [1, 2, 1], [2, -1, -1]], "k_point": [0.23, -0.23, -0.208]}, "large": {"atoms": 288, "nearest_image_Å": 15.9}}}, "notes_on_the_results": {"notes_with_values_in_HSE06_unless_they_name_another_method": ["N_i(-3) is metastable: in r²SCAN the same atoms are 0.70 eV lower as another defect, which isn't counted and wasn't itself searched. There: One O lies between the sites, with 3 Hf at 2.05 to 2.20 Å and 5 O at 2.36 to 2.62 Å. One N lies on a 4-fold site of O, with 4 Hf at 2.08 to 2.23 Å and 2 O at 2.63 to 2.70 Å. Those two atoms are 3.03 Å apart. Of the host's other atoms, these have drawn together: O–Hf from 3.73 to 2.62 Å.", "N_i(-3) has more of the host's atoms off their sites than at -1, so its further carriers may be held by the rearranged host as much as by the defect.", "In r²SCAN, at some Fermi levels, the atoms of N_i are lower as another defect of charge -3, which isn't counted. There: One O lies between the sites, with 3 Hf at 2.05 to 2.20 Å and 5 O at 2.36 to 2.62 Å. One N lies on a 4-fold site of O, with 4 Hf at 2.08 to 2.23 Å and 2 O at 2.63 to 2.70 Å. Those two atoms are 3.03 Å apart. Of the host's other atoms, these have drawn together: O–Hf from 3.73 to 2.62 Å.", "In HSE06 the host traps a hole by itself, 0.10 eV from the band's edge, so a further one that a defect holds no more than 0.05 eV deeper isn't counted."]}, "run_times": ["search of many r²SCAN relaxations, four at a time, in the small cell, 13 runs (97 atoms): 1,261 to 5,014 s each on 16 vCPUs (AMD EPYC).", "r²SCAN relaxation, in the main cell, 76 runs: 79 to 409 s each on 8 vCPUs (AMD EPYC).", "HSE06 band edges, in the primitive cell (12 atoms): 17 s on 32 vCPUs (AMD EPYC).", "r²SCAN band edges, in the primitive cell, 2 runs (12 atoms): 8 to 42 s each on 32 vCPUs (AMD EPYC).", "HSE06 relaxation, in the main cell, 40 runs: 7 to 29 s each on one H100.", "r²SCAN relaxation, in the large cell: 94 s on 32 vCPUs (AMD EPYC).", "r²SCAN relaxation, in the large cell, 9 runs: 7 to 23 s each on one H100.", "PBE0 relaxation, in the main cell, 10 runs: 7 to 17 s each on one H100.", "PBE0 band edges, in the primitive cell (12 atoms): 15 s on 32 vCPUs (AMD EPYC)."]}